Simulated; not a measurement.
{"formula": "TmCuGe", "space_group": "P6_3/mmc", "property": "orbital make-up of the electronic states", "method": {"name": "r²SCAN, with Löwdin's projections of the states", "program": "our DFT code", "known_error": "In our tests on 61 crystals, our DFT code and VASP agreed within 0.05 eV on a centre and 1 point on a share nine times in ten, but another choice of orbitals often changes a share by 10 to 60% of itself, and typically moves a centre by 0.1 eV, or by 0.3 for an early metal's d and 0.7 for a metal's p."}, "notes": ["Our DFT code projects the states on free atoms' orbitals, made orthogonal by Löwdin's method, and our own script averages over energy, so counts and shares are approximate.", "A shell's centre is the mean energy of the middle 80% of its filled states, over all its element's atoms, and its marks are the means around their 10% and 90% points. Its count includes its share of the bonds, so a formally empty shell has one too.", "Energies are from the Fermi level, and states are counted down to −12 eV, or −17 for Tm 5d, Ge 4s and Ge 4p. A shell may have gaps between its marks, so its centre is a mean and needn't be a level. Weight in a distant band can pull a mark far out, and the centre too.", "Densities of states are of both spins, and are converged to about 5%, except beside narrow peaks and in dips. Those at the Fermi level are averaged over about 0.1 eV, so beside a steep edge they take in its tail.", "The rest of the states lies in shells that aren't named, such as most elements' outer s, or in no orbital, as between the atoms. Most metals' empty p shells aren't projected on, so their neighbours' counts and shares take in part of that weight.", "The d shell of Tm is wide enough to take in part of the neighbours' states, so its weight in the filled states and at the Fermi level can be too high.", "The remaining notes are on the crystal's structure and ground state.", "A real form can lie above another if it is made at high pressure or temperature. DFT can also misrank two forms, as r²SCAN puts rutile above anatase, and hcp Co above bcc.", "Tm is calculated as trivalent, with its 4f electrons held in the core, so their moment and levels are left out. Its PAW file is pslibrary's, regenerated with an added f projector that was set by agreement with VASP."], "caution": "The crystal's structure or ground state is in some doubt; see the notes after the results.", "values": {"filled_shells": {"Tm 5d": {"electrons_per_atom": 2.1, "centre_eV": -3.06, "lower_mark_eV": -8.1, "upper_mark_eV": -0.8}, "Cu 3d": {"electrons_per_atom": 9.7, "centre_eV": -3.67, "lower_mark_eV": -4.4, "upper_mark_eV": -2.6}, "Ge 4s": {"electrons_per_atom": 1.3, "centre_eV": -9.26, "lower_mark_eV": -10.2, "upper_mark_eV": -5.3}, "Ge 4p": {"electrons_per_atom": 3.5, "centre_eV": -2.97, "lower_mark_eV": -5.4, "upper_mark_eV": -0.9}}, "states_at_the_fermi_level_per_eV_per_atom": 0.26, "mean_states_per_eV_per_atom_in_ranges_from_the_fermi_level": {"−1.5 to 0 eV": 0.44, "−0.3 to 0 eV": 0.14, "0 to 0.3 eV": 0.46, "0 to 1.5 eV": 0.41}, "shares_at_the_fermi_level_percent": {"Tm 5d": 63, "Ge 4p": 16, "Cu 3d": 9, "Ge 4s": 1, "the rest": 11}, "states_at_the_fermi_level_per_eV_per_atom_of_its_element": {"Tm 5d": 0.48, "Cu 3d": 0.072, "Ge 4s": 0.006, "Ge 4p": 0.13}}, "structure": {"cell": {"a": 4.153, "c": 7.331}, "sites": [["Tm", "2a", 0, 0, 0], ["Cu", "2c", "1/3", "2/3", 0.25], ["Ge", "2d", "1/3", "2/3", 0.75]], "relaxed_in": "r²SCAN", "starting_structure": "a calculated one from the Materials Project"}, "ground_state": {"method": "r²SCAN", "program": "our DFT code", "energy_above_hull_meV_per_atom": 12, "magnetic_order_without_4f_moments": "none"}, "notes_on_the_results": {"notes": ["Within 1.5 eV of the Fermi level the density of states, per eV and atom and averaged over about 0.1 eV, is highest (0.87) at −0.95 eV. Within 1.5 eV of the Fermi level it is lowest (0.11) at −0.25 eV.", "The remaining notes are on the crystal's structure and ground state.", "The crystal lies 12 meV per atom above another structure of this formula, one built by analogy with a form of ErCuGe, in space group P6_3mc."]}, "run_times": {"this_property": ["Our DFT code, r²SCAN single point with density of states (6 atoms, 500 k-points, 2,916-point k-mesh for the density of states): 30 s on 4 vCPUs (AMD EPYC)."]}}